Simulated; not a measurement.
{"step": "Mo((CH3)3CN)2Cl2* → Mo(CH3C(CH2)(CH3)N)((CH3)3CN)Cl2* + H*", "covered_by": "Si*, 20 in the cell, or 11.4 a nm²", "face": "Mo(110)", "about": "Part of a network of reactions for the thermal atomic layer deposition of Mo on itself. The slab was cut from the crystal at rev-vdW-DF2's lattice (a = 3.149 Å), and is 6.7 Å thick, with its lowest 50% of atoms held. In rev-vdW-DF2's tests of this slab with Cl, CO and an adatom, a finer k-mesh than the energies' moved an energy of adsorption by up to 0.03 eV (1.5%), a wider cell (where the site was the same) by 0.02 eV (0.8%), and more held layers by 0.02 eV (0.9%), where the percentages are of those energies' mean size. ", "method": "Plane-wave PAW DFT in our DFT code. rev-vdW-DF2 made the structures and vibrations, from starts that learned potentials proposed, and r²SCAN+rVV10, optB88-vdW and RPBE are single points on those structures. optB88-vdW is close kin to rev-vdW-DF2, so their agreement shows little. RPBE has no dispersion, so it binds large fragments too weakly, to the slab and to each other. A star marks what is adsorbed. Energies are electronic, with no zero-point energy unless they say so. PET-MAD ran with D3 dispersion. The slab is Mo100, with its lowest 50 atoms held, in a cell of 1.75 nm² by 27.5 Å, with a dipole correction. Its k-mesh is 2×2 shifted for structures and 3×3 for energies, which are extrapolated from a Gaussian smearing of 0.2 eV. Each energy had a search for lower electronic states. rev-vdW-DF2's also tested for a magnet, and the other methods have spin only where it found one. In a bond or a structure the slab's atoms are marked (s) and the layer's (l), and z is from the slab's highest atom under the layer alone. Atoms count as bonded within 1.22 times the sum of their covalent radii plus 0.1 Å, and hollows of different stacking aren't told apart. Wavenumbers are with the slab held still, so by the reduced mass the stretch of a bond to one of its atoms is too low, by up to about half where that atom is much the lighter. The layer is held still too, so the stretch of a heavy atom's bond to one of its light atoms can be several times too low. The layer serves as the surface. Its atoms stay near their places in the lowest arrangement found in which all touch the slab, and none of the slab's moves by over about 1.8 Å. Each energy is taken against that layer alone. Whatever the equation names is added to the whole layer. Whether such a layer would form, or last at a process's temperature, isn't tested here. Each reactant and product is at its lowest found, in a cell of its own with the whole layer.", "the_layer_alone_in_rev-vdW-DF2": {"copies_by_their_bonds": {"Si to 3 Mo": 12, "Si to 4 Mo": 8}, "contacts_of_bonding_length_between_copies": {"Si–Si": 28}}, "search": "The learned potential PET-MAD began 18 scans and 40 guesses with the bonds half made, and refined the lowest. DFT tried 3 of its lowest paths, and a lower one may exist. Moves between sites are taken to be faster than the step.", "known_errors": ["Against 15 barriers of small molecules on Ru, Rh, Ir and NiAl, derived from measurements (three are those of functionals that match molecular beams, one of them RPBE), the mean absolute error was 0.41 eV (46% of the mean size) in rev-vdW-DF2, 0.50 (55%) in r²SCAN+rVV10, 0.35 (39%) in optB88-vdW and 0.16 (18%) in RPBE. On average rev-vdW-DF2 put the 7 from the gas 0.56 eV (77%) too low, the 5 splittings on the surface 0.29 eV (31%) too low and the 3 recombinations 0.28 eV (22%) too high. In rev-vdW-DF2, 29 differences between them of over 0.2 eV (0.87 on average) were 58% off, and 86% had the right sign. So rev-vdW-DF2 missed our pass mark (0.2 eV and 25%, with differences under 50% off and 85% right in sign). RPBE met it. Trends between faces are barely tested. No measured case had a halogen, a precursor or a large ligand, or was on Mo or a silicide.", "In all 26 whole reactions that were checked against tabulated enthalpies (of metal halides, carbonyls and RuO₄), all four methods put the way from the gaseous precursor to the film too far uphill, by a mean 1.6 to 1.9 eV a molecule (47% to 57% of the mean size). Their spread doesn't show this error, and how it's shared among the steps is unknown.", "That check is of clean faces. Among spectators only two values were checked, water's binding among O on Ru and CO's barrier to burning among O on Rh (with 0.44 of a layer, against the measured 0.5), and the mean absolute error was 0.18 eV (20% of the mean size) in rev-vdW-DF2, 0.33 (37%) in r²SCAN+rVV10, 0.18 (21%) in optB88-vdW and 0.27 (30%) in RPBE. These are too few for a pass.", "A lower arrangement may exist. A fragment that is no step's reactant has seldom had such a start.", "Of 161 random states and tops on covered faces, a search twice as long from another seed found one lower by over 0.1 eV for 29 (18%), by 1.12 eV at most, and only a higher one for 25. It found one for 1 of the 2 that had none.", "In 14 random cases with no spin in the narrower cells, VASP's r²SCAN+rVV10 gave the saddles' heights over their two ends within 0.008 eV of this program's on average (1.0% of their mean size), and 0.04 eV at worst."], "outcome": "The top is a saddle that was converged on DFT's forces, with a negative curvature along its mode. DFT relaxations from its two sides gave the structures before and after it. Those could stop at 0.05 eV/Å, so either may be a shelf and no true minimum.", "top_above_the_reactants_eV": {"covered": {"rev-vdW-DF2": 1.77, "r²SCAN+rVV10": 1.76, "optB88-vdW": 1.87, "RPBE": 1.8, "range": "0.11 eV, 6% of their mean size (0.11 eV without RPBE)"}, "clean": {"rev-vdW-DF2": 0.7, "r²SCAN+rVV10": 0.73, "optB88-vdW": 0.81, "RPBE": 0.86}}, "top_above_the_free_molecule_eV": {"covered": {"rev-vdW-DF2": -0.76, "r²SCAN+rVV10": -1.28, "optB88-vdW": -0.68, "RPBE": 2.11, "range": "3.39 eV, 281% of their mean size (0.60 eV without RPBE)", "signs": "differ, but only by RPBE's"}, "clean": {"rev-vdW-DF2": -4.83, "r²SCAN+rVV10": -5.39, "optB88-vdW": -4.73, "RPBE": -1.46}}, "rise_of_the_top_from_the_clean_face_eV": {"rev-vdW-DF2": 4.07, "r²SCAN+rVV10": 4.11, "optB88-vdW": 4.06, "RPBE": 3.57, "range": "0.54 eV, 14% of their mean size (0.05 eV without RPBE)", "signs": "agree"}, "rates": {"about": "By transition-state theory, at kT/h over the highest in free energy of the top and the two sides, with no tunnelling, diffusion or count of equivalent paths. Where two fragments meet, a constant is per site, and is to be multiplied by both coverages. The adsorbate's atoms vibrate harmonically on a rigid slab, with imaginary modes and those under 50 cm⁻¹ raised to that, which understates the entropy of what is loosely bound. They leave out the layer's own vibrations and the entropy of its arrangements. The products apart have no energy here, so no rise to them is counted.", "°C": [200, 300, 400], "forward": {"rev-vdW-DF2_zero_point_change_to_the_top_eV": -0.17, "rev-vdW-DF2_prefactor_over_the_top_at_300_°C_per_s": "1.9e+12", "log10_rate_constant_per_s": {"rev-vdW-DF2": [-4.8, -1.8, 0.3], "r²SCAN+rVV10": [-4.7, -1.7, 0.4], "optB88-vdW": [-5.8, -2.6, -0.4], "RPBE": [-5.1, -2.0, 0.1], "range": [1.1, 0.9, 0.8], "range_without_RPBE": [1.1, 0.9, 0.8]}}, "from_the_gas": {"about": "Of an ideal gas that is trapped at every collision, and then either leaves or takes this step, on 15 sites a nm².", "collisions_per_site_and_s_at_10_Pa": [4600.0, 4200.0, 3900.0], "log10_chance_per_collision": {"rev-vdW-DF2": [-0.2, -1.4, -2.4], "r²SCAN+rVV10": [0.0, 0.0, 0.0], "optB88-vdW": [-0.8, -2.1, -3.0], "RPBE": [-30.4, -26.6, -23.9], "range": [30.4, 26.6, 23.9], "range_without_RPBE": [0.8, 2.1, 3.0]}}}, "in_rev-vdW-DF2": {"apart": {"Mo((CH3)3CN)2Cl2*": "Mo to 4 Si; N to 1 Si (×2); Cl to 1 Si"}, "along_the_path": {"before": {"eV_against_the_top_on_the_structures_mesh": -1.57, "parting_C2–H5_Å": 1.1, "bonded": "Mo to 4 Si; N to 1 Si (×2); Cl to 1 Si"}, "top": {"eV_against_the_top_on_the_structures_mesh": 0.0, "parting_C2–H5_Å": 1.42, "bonded": "Mo to 4 Si; C to 1 Si; H to 1 Si; N to 1 Si (×2); Cl to 1 Si"}, "after": {"eV_against_the_top_on_the_structures_mesh": -1.37, "parting_C2–H5_Å": 2.75, "bonded": "Mo to 4 Si; C to 1 Si; H to 1 Si; N to 1 Si (×2); Cl to 1 Si"}}, "at_the_top": {"bonds_to_the_slab_Å": {"Mo1–Si(l)": [2.48, 2.74, 2.8, 3.12], "C2–Si(l)": [2.29], "H5–Si(l)": [1.8], "N15–Si(l)": [1.74], "N29–Si(l)": [1.76], "Cl31–Si(l)": [2.19]}, "own_bonds_Å": {"C2–C6": 1.55, "C6–C7": 1.53, "C6–C11": 1.53, "Mo1–N15": 1.98, "C6–N15": 1.49, "C16–C20": 1.54, "C20–C21": 1.54, "C20–C25": 1.54, "Mo1–N29": 2.0, "C20–N29": 1.51, "Mo1–Cl30": 2.32, "Mo1–Cl31": 2.83}, "bader_charge_e": -2.41, "bader_charges_e": {"Mo1": 1.31, "C2": -0.33, "C6": 0.35, "C7": 0.01, "C11": 0.01, "N15": -1.5, "C16": 0.01, "C20": 0.32, "C21": -0.0, "C25": 0.02, "N29": -1.48, "Cl30": -0.53, "Cl31": -0.69}, "work_function_eV": {"the_layer_alone": 5.12, "with_it": 4.36}, "wavenumbers_cm-1": "1244i 60 63 68 93 103 120 128 137 139 153 161 191 193 214 221 227 241 249 253 270 277 284 297 332 352 355 397 412 422 462 464 495 505 535 652 668 708 758 773 853 863 888 899 902 920 930 953 975 993 1005 1038 1100 1120 1141 1153 1179 1194 1211 1221 1336 1341 1348 1362 1376 1402 1411 1417 1421 1423 1426 1437 1447 1453 1458 1476 2878 2935 2940 2945 2951 2958 2961 2991 3006 3007 3016 3020 3026 3032 3034 3052 3110", "structure_Å": "Mo1 0.00 0.00 3.79; C2 -1.40 3.84 4.09; H3 -1.77 4.69 4.69; H4 -0.30 3.88 4.20; H5 -2.43 4.11 3.15; C6 -1.85 2.46 4.62; C7 -1.23 2.27 6.01; H8 -0.15 2.39 5.99; H9 -1.49 1.28 6.41; H10 -1.64 3.04 6.68; C11 -3.37 2.37 4.84; H12 -3.96 2.56 3.94; H13 -3.63 1.36 5.21; H14 -3.67 3.10 5.60; N15 -1.38 1.42 3.65; C16 3.83 0.93 5.17; H17 4.19 0.97 6.22; H18 3.95 -0.10 4.81; H19 4.49 1.60 4.59; C20 2.36 1.39 5.16; C21 1.68 0.58 6.28; H22 1.98 -0.48 6.23; H23 0.59 0.61 6.27; H24 2.00 0.98 7.25; C25 2.37 2.89 5.45; H26 2.81 3.07 6.44; H27 1.36 3.34 5.44; H28 2.97 3.43 4.71; N29 1.66 1.11 3.84; Cl30 -1.11 -1.40 5.27; Cl31 1.96 -2.03 3.99; Si(l) -1.54 1.41 1.92; Si(l) 2.22 1.53 2.23; Si(l) 1.63 -1.24 1.97; Si(l) -0.86 -1.43 1.95; Si(l) -0.74 4.26 1.94; Si(l) -3.85 4.46 2.09"}}, "notes": ["In RPBE the reactant lies above the free molecule at this structure, so barriers and rates from that state mean little there."], "doubts": ["Some of these results are doubtful; see the notes after them."], "notes_on_the_results": {"doubts": ["Mo((CH3)3CN)2Cl2* moves an atom of the slab or the layer by 0.9 Å, so it doesn't simply lie on the face as that was cut.", "In rev-vdW-DF2 1 of 4 starts of Mo((CH3)3CN)2Cl2* didn't stay as they were. The lowest of those became Mo((CH3)3CN)2Cl* + Cl*, 0.18 eV above the given state, which may be short-lived.", "In rev-vdW-DF2 1 of 5 starts of Mo((CH3)3CN)2Cl2* on the clean face didn't stay as they were. The lowest of those became Mo((CH3)3CN)2Cl* + Cl*, 0.01 eV below the given state, which may be short-lived.", "On PET-MAD 58 of 112 starts of Mo((CH3)3CN)2Cl2* on the clean face broke up, so it may split as it lands. Its state is only the lowest that stayed whole.", "The top moves an atom of the slab or the layer by 0.84 Å, so it doesn't simply lie on the face as that was cut."]}, "run_times": ["a search for a fragment's layers with the learned potential PET-MAD (137 atoms): 3,176 s on 16 vCPUs (AMD EPYC).", "anneals by molecular dynamics, and relaxations with a learned potential, and not DFT (120 atoms): 84 s on one shared H100.", "relaxations with a learned potential, and not DFT (120 atoms): 1 s on one shared H100.", "rev-vdW-DF2 relaxation of a slab in our DFT code, 5 runs (120 atoms): 150 to 227 s each on 16 vCPUs (AMD EPYC, Intel Xeon).", "rev-vdW-DF2 single point on a slab in our DFT code, with a search for lower electronic states, 2 runs (120 atoms): 117 to 469 s each on 16 vCPUs (AMD EPYC).", "a search for a fragment's poses with the learned potential PET-MAD (151 atoms): 2,108 s on 16 vCPUs (AMD EPYC).", "a search for a step's saddles with the learned potential PET-MAD (151 atoms): 3,385 s on 16 vCPUs (AMD EPYC).", "rev-vdW-DF2 search for a saddle and its ends in our DFT code, with the learned potential PET-MAD choosing the steps (151 atoms): 8,585 s on 16 vCPUs (Intel Xeon).", "a run of our DFT code that needed more memory, 2 runs (120 to 151 atoms): 306 to 392 s each on 16 vCPUs (AMD EPYC, Intel Xeon).", "rev-vdW-DF2 single point on a slab in our DFT code, with a search for lower electronic states, 2 runs (120 to 151 atoms): 299 to 327 s each on 32 vCPUs (AMD EPYC).", "r²SCAN+rVV10 single point on a slab in our DFT code, with a search for lower electronic states, 2 runs (120 to 151 atoms): 321 to 365 s each on 16 vCPUs (AMD EPYC).", "optB88-vdW single point on a slab in our DFT code, with a search for lower electronic states, 2 runs (120 to 151 atoms): 171 to 175 s each on 16 vCPUs (AMD EPYC).", "RPBE single point on a slab in our DFT code, with a search for lower electronic states, 2 runs (120 to 151 atoms): 98 to 128 s each on 16 vCPUs (AMD EPYC).", "rev-vdW-DF2 force constants of an adsorbate by finite differences in our DFT code, 6 runs (151 atoms): 1,299 to 2,118 s each on 16 vCPUs (AMD EPYC, Intel Xeon)."]}